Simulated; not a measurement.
{"formula": "Nb14MoIn", "space_group": "P4/mmm", "property": "Bader charges", "method": {"name": "r²SCAN, with Bader's analysis of the density", "program": "our DFT code", "known_error": "In our tests on over 100 crystals, our DFT code's and VASP's mean charges of an element differed by 0.01 e in the median, and by about 0.3 e at most, in perchlorates, where our DFT code's match a calculation with all the electrons."}, "notes": ["Sites are numbered by element in the order of the structure's list, and are given only where an element's atoms differ by 0.05 e or more.", "A Bader charge is not an oxidation state: in a salt it's usually smaller, and in an alloy it also counts how the atoms share the space.", "Our own script averages the atoms' charges, and gives any maximum of the density on a bond between two like atoms of a non-metal or metalloid to those atoms.", "Electrons between the atoms, as in an electride, count as an atom's unless the density has a maximum there."], "values": {"mean_charges_e": {"Nb": 0.1, "Mo": -0.65, "In": -0.76}, "charges_of_unlike_sites_e": {"Nb1": -0.09, "Nb2": 0.02, "Nb3": 0.06, "Nb4": 0.09, "Nb5": 0.15}, "mean_basin_volumes_Å3": {"Nb": 17.7, "Mo": 19.2, "In": 21.4}}, "structure": {"cell": {"a": 6.614, "c": 6.607}, "sites": [["Nb", "1a", 0, 0, 0], ["Nb", "1c", 0.5, 0.5, 0], ["Nb", "2e", 0, 0.5, 0.5], ["Nb", "2f", 0, 0.5, 0], ["Nb", "8r", 0.2415, 0.2415, 0.2479], ["Mo", "1b", 0, 0, 0.5], ["In", "1d", 0.5, 0.5, 0.5]], "relaxed_in": "r²SCAN", "starting_structure": "a calculated one from the Alexandria database"}, "ground_state": {"method": "r²SCAN", "program": "our DFT code", "energy_above_hull_meV_per_atom": 20, "magnetic_order": "none"}, "run_times": {"this_property": ["Our DFT code, r²SCAN single point with Bader charges (16 atoms, 686 k-points): 26 s on 16 vCPUs (Intel Xeon)."]}}